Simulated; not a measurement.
{"formula": "Ba2CaBi2CuF14", "space_group": "C2/c", "property": "effective masses", "method": {"name": "r²SCAN without spin–orbit coupling or phonons, as the bare bands' conductivity masses, averaged over each edge's carriers at 300 K", "program": "The DFT code and BoltzTraP2 26.3.1"}, "notes": ["A carrier's mass is the harmonic mean over directions.", "The distance to the next band is the least at one k-point, among the states within 0.1 eV of the edge.", "A density-of-states mass is that of one band with both spins which would hold as many carriers.", "The moments are held in their order, which a real crystal may have lost at 300 K. Another order, even of nearly the same energy, can halve or double a heavy mass.", "Values are capped at 50 mₑ. A heavier mass is only rough, and the interpolation's noise can make it far too light.", "Coordinates of k are in the reciprocal axes of the conventional cell.", "The remaining notes are on the crystal's structure and ground state.", "r²SCAN can choose the wrong magnetic order, or give one to a crystal that really has none."], "caution": "Some of these results are doubtful; see the notes after them.", "structure": {"cell": {"a": 14.009, "b": 5.422, "c": 16.521, "beta": 91.35}, "sites": [["Ba", "8f", 0.1876, 0.4164, 0.3824], ["Ca", "4e", 0, 0.9629, 0.25], ["Bi", "8f", 0.1, 0.4749, 0.1209], ["Cu", "4a", 0, 0, 0], ["F", "8f", 0.0204, 0.1176, 0.3888], ["F", "8f", 0.0349, 0.3627, 0.8281], ["F", "8f", 0.0713, 0.2912, 0.9847], ["F", "8f", 0.1164, 0.2595, 0.2381], ["F", "8f", 0.1452, 0.2217, 0.5308], ["F", "8f", 0.1508, 0.221, 0.6968], ["F", "8f", 0.2451, 0.1056, 0.8868]], "relaxed_in": "r²SCAN", "starting_structure": "a calculated one from the Materials Project"}, "values": {"electron_mass_mₑ": "over 50", "electron_masses_by_direction_mₑ": {"along c": "over 50", "along b": "over 50", "normal to the bc plane": "over 50"}, "electron_density_of_states_mass_mₑ": 19, "effective_density_of_conduction_states_at_300_K_per_cm3": 2.1e+21, "conduction_bottom_at": "zone-boundary point k = (0.5, 0.5, 0)", "distance_to_the_next_conduction_band_of_its_spin_eV": 0.0, "distance_to_the_conduction_bottom_of_the_other_spin_eV": 3.07, "hole_mass_mₑ": "over 50", "hole_masses_by_direction_mₑ": {"along a": 49, "along b": "over 50", "along c": "over 50"}, "hole_density_of_states_mass_mₑ": 17, "effective_density_of_valence_states_at_300_K_per_cm3": 1.7e+21, "valence_top_at": "zone-boundary point k = (1, 0, 0)", "distance_to_the_next_valence_band_of_its_spin_eV": 0.0, "distance_to_the_valence_top_of_the_other_spin_eV": 0.61}, "ground_state": {"method": "r²SCAN", "program": "dft", "energy_above_hull_meV_per_atom": 56, "magnetic_order": "ferromagnetic", "kind_of_order_is_decided_in_this_method": false}, "notes_on_the_results": {"notes": ["Electrons, whose edge lies at the zone-boundary point k = (0.5, 0.5, 0): 180 mₑ along c, 600 along b and over 2000 normal to the bc plane, with a harmonic mean of 390. Their density-of-states mass, that of one band with both spins which would hold as many carriers as all their valleys do, is 19.3 mₑ. At the edge's own wavevector, the next band of its spin lies 0.01 eV higher. Among the states within 0.1 eV of the edge, that vertical distance falls to zero. The other spin's edge lies about 3.07 eV higher.", "The valence band comes within 0.02 eV of its top at the zone-boundary point k = (0.5, 0.5, 0) too.", "Holes, whose edge lies at the zone-boundary point k = (1, 0, 0): 49.1 mₑ along a, 330 along b and 2100 along c, with a harmonic mean of 130. Their band comes within 0.02 eV of that edge at the zone-boundary point k = (0.5, 0.5, 0), where the gap counts as direct. Their density-of-states mass, that of one band with both spins which would hold as many carriers as all their valleys do, is 16.6 mₑ. At the edge's own wavevector, the next band of its spin lies 0.01 eV lower. Among the states within 0.1 eV of the edge, that vertical distance falls to zero. The other spin's edge lies about 0.61 eV lower.", "The gap of these bands, 1.82 eV, is well under HSE06's, 4.61, but HSE06 can overstate the gaps of such compounds, so either may be the nearer.", "The remaining notes are on the crystal's structure and ground state.", "The crystal's relaxation moved far from the starting structure.", "The magnetic order is undecided, since the lowest states are too close to rank with confidence.", "Without a U, the gap in r²SCAN of a compound with moments on an open d shell can be several times too narrow."], "on_the_method": {"known_error": "We have no test on magnets or on bands as narrow as its electrons' and holes', whose masses depend strongly on the functional, and whose real carriers often hop as small polarons."}}, "run_times": {"this_property": ["r²SCAN single point with band energies, 7 runs (40 atoms, 80 k-points, spin-polarised): from 36 s (bands at 1 k-point) to 7.5 min (bands at 160 k-points) on 16 vCPUs, summing to 21 min.", "BoltzTraP2, band interpolation and Boltzmann transport (40 atoms, 4 bands, 34 irreducible k-points): 3 s on 4 vCPUs (Intel Xeon).", "Together these used 5.6 vCPU-hours."]}}